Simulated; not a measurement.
{"formula": "VPd7", "space_group": "I4/mmm", "property": "plasma frequency and Fermi velocity", "method": {"name": "r²SCAN", "program": "The DFT code and BoltzTraP2 26.3.1", "known_error": "In our tests on 28 metals, its plasma frequencies missed the measured ones by 13% in the median and were mostly too high, most of all in the magnets Fe and FeSn, at 1.7 and 2.6 times the measured."}, "notes": ["BoltzTraP2 interpolated the bands from 2621 irreducible k-points. The sums over the Fermi surface are at 300 K, without spin–orbit coupling, averaged over magnetic domains. The plasma frequency is Drude's, unscreened. All electrons are taken to have one mean free path λ, which isn't calculated. Correlations that make electrons heavier are left out.", "These are the figures of the magnetic order that is given, and can change much with that order.", "The remaining notes are on the crystal's structure and ground state.", "r²SCAN can give a metal moments that are too large, or that the real one lacks, and can choose the wrong order."], "values": {"plasma_frequency_eV": 3.7, "rms_fermi_velocity_1e5_m_per_s": 2.67, "resistivity_times_mean_free_path_1e-16_ohm_m2": 11.1, "lowest_plasma_frequency_eV": 2.9, "highest_plasma_frequency_eV": 4.04, "resistivity_times_mean_free_path_along_best_axis_1e-16_ohm_m2": 9.15, "resistivity_times_mean_free_path_along_worst_axis_1e-16_ohm_m2": 18.9}, "structure": {"cell": {"a": 3.883, "c": 15.594}, "sites": [["V", "2a", 0, 0, 0], ["Pd", "2b", 0, 0, 0.5], ["Pd", "4e", 0, 0, 0.2508], ["Pd", "8g", 0, 0.5, 0.1204]], "relaxed_in": "r²SCAN", "starting_structure": "a calculated one from the Alexandria database"}, "ground_state": {"method": "r²SCAN", "program": "dft", "energy_above_hull_meV_per_atom": 10, "magnetic_order": "antiferromagnetic"}, "notes_on_the_results": {"notes": ["The plasma frequency is 4.04 eV in the ab plane and 2.90 along c, with a root mean square of 3.70.", "The resistivity times λ is 9.15 × 10⁻¹⁶ Ω m² in the ab plane and 18.9 along c, with a harmonic mean of 11.1."]}, "run_times": {"this_property": ["r²SCAN single point with band energies, 26 runs (16 atoms, 400 k-points, spin-polarised): from 45 s (bands at 62 k-points) to 97 s (bands at 187 k-points) on 16 vCPUs, summing to 29 min.", "BoltzTraP2, band interpolation and Boltzmann transport, 5 runs (16 atoms): from 5 s (34 bands, 62 irreducible k-points) to 56 s (36 bands, 2,621 irreducible k-points) on 4 vCPUs (AMD EPYC), summing to 89 s.", "Together these used 7.8 vCPU-hours."]}}